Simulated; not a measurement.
{"formula": "TlBr", "space_group": "Pm-3m", "property": "relaxed structure and ground state", "method": {"name": "optB88-vdW", "program": "VASP 6.6.1", "in_general": "The crystal is relaxed with density functional theory in VASP, a plane-wave PAW code, using optB88-vdW, a nonlocal van der Waals functional, with spin. DFT starts from a learned potential's guess (PET-MAD or PET-OMat) where that lies near the starting structure, and from the starting structure too where the guess goes far. A few collinear magnetic orders are tried wherever a moment survives, and the relaxation keeps the starting symmetry unless such an order lowers it. All this is at 0 K, for perfectly ordered crystals, without zero-point energy, spin–orbit coupling or a Hubbard U. VASP gives the energies, forces and stresses, and our own optimiser moves the atoms and the cell, with the stress corrected for the finite cutoff.", "caveats": ["Spin–orbit coupling, which is left out, may narrow this gap. In our tests on 202 insulators with thallium, pooled over methods from PBE and r²SCAN to hybrids and G₀W₀, it took 0.15 eV off the gap in the median, and up to 1.0."]}, "structure": {"cell": {"a": 3.994}, "sites": [["Tl", "1a", 0, 0, 0], ["Br", "1b", 0.5, 0.5, 0.5]], "relaxed_in": "optB88-vdW", "starting_structure": "a measured one from the Crystallography Open Database", "before_relaxation": {"space_group": "Pm-3m", "cell": {"a": 3.98}, "sites": [["Tl", "1a", 0, 0, 0], ["Br", "1b", 0.5, 0.5, 0.5]]}}, "values": {"volume_Å3_per_atom": 31.86, "density_g_per_cm3": 7.41, "formation_energy_eV_per_atom": -0.888, "band_gap_eV": 1.91, "least_direct_gap_eV": 1.91, "magnetic_order": "none"}, "measured": ["Measured at an unlisted temperature: a = 3.980 Å (Wyckoff, Crystal Structures, volume 1, 1963; COD 9008825). The relaxed volume is 1.1% larger."], "notes_on_the_results": {"notes": ["Relaxed TlBr: space group Pm-3m, 2 atoms in the primitive cell, 31.86 Å³ per atom, 7.41 g/cm³", "Neighbours: Tl has 8 Br at 3.46 Å [TlBr₈ cube]. Br has 8 Tl at 3.46 Å. The shortest Tl–Tl distance is 3.99 Å.", "Formation energy: −0.888 eV per atom, from hcp Tl (space group P6_3/mmc) and solid Br₂ (space group Cmce).", "Magnetism: no moments survive from a start with parallel spins.", "Band gap (optB88-vdW): 1.91 eV, direct, at X. Spin–orbit coupling, which is left out, may narrow this gap. In our tests on 202 insulators with thallium, pooled over methods from PBE and r²SCAN to hybrids and G₀W₀, it took 0.15 eV off the gap in the median, and up to 1.0."]}, "run_times": {"this_calculation": ["VASP, optB88-vdW single point (2 atoms, 5×5×5 k-mesh, spin-polarised, light settings): 33 s on 16 vCPUs (AMD EPYC).", "The learned potential PET-OMat, finite-difference Hessian to precondition DFT's relaxation, 2 runs (2 atoms): 8 to 9 s each on 4 vCPUs (AMD EPYC).", "VASP, optB88-vdW relaxation, 2 runs (2 atoms): 23 s (5×5×5 k-mesh, 4 steps) and 35 s (500 k-points, 3 steps) on 16 vCPUs.", "VASP, optB88-vdW single point with band energies (2 atoms, 128 k-points, bands at 49 k-points): 24 s on 16 vCPUs (AMD EPYC).", "Together these used 32 vCPU-minutes."]}}